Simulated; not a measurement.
{"formula": "C12H15ClFN", "space_group": "P2_1", "property": "refractive index and optical absorption", "method": {"name": "r²SCAN+rVV10 by independent particles, moved to HSE06's gap, without excitons, local fields, phonons or spin–orbit coupling", "program": "dft", "known_error": "In our tests on three crystals of molecules or rare-gas atoms the refractive index was 6 to 9% too high, partly because their relaxed cells are denser than the measured ones."}, "notes": ["Local fields, which are strong in a molecule or a molecular ion, would lower the index most along its bonds, and can halve the birefringence.", "The onsets rest on HSE06's gap, which is too narrow in such crystals, and leave out excitons, which lower a real edge and so take back much of that error, or reverse it. In our two tests, that gap lay 0.3 and 0.4 eV above the measured edge of absorption.", "Coordinates of k are in the reciprocal axes of the conventional cell.", "The remaining notes are on the crystal's structure and ground state.", "In a crystal of molecules, the gap in r²SCAN+rVV10 was typically 35 to 45% narrower than by G₀W₀ in our tests."], "caution": "The crystal's structure or ground state is in some doubt; see the notes after the results.", "values": {"refractive_index_at_long_wavelengths": 1.67, "electronic_permittivity": 2.78, "refractive_index_at_589_nm": 1.7, "refractive_index_at_589_nm_by_polarisation": {"along b": 1.58, "at 46° from a": 1.68, "at 30° from c": 1.83}, "birefringence_at_long_wavelengths": 0.23, "birefringence_at_589_nm": 0.253, "abbe_number": 33, "onset_of_direct_absorption_at_1_per_μm_eV": 5.28, "onset_above_band_gap_eV": 0.16, "onset_of_direct_absorption_at_10_per_μm_eV": 5.31, "direct_absorption_at_589_nm_per_μm": 0, "efficiency_of_an_ideal_solar_cell_0.5_μm_thick_by_direct_absorption_percent": 0.0}, "structure": {"cell": {"a": 7.201, "b": 7.149, "c": 11.795, "beta": 106.41}, "sites": [["C", "2a", -0.0078, 0, 0.3156], ["C", "2a", 0.0967, 0.5904, 0.805], ["C", "2a", 0.1079, 0.5277, 0.4972], ["C", "2a", 0.1526, 0.4731, 0.6153], ["C", "2a", 0.1622, 0.7905, 0.7988], ["C", "2a", 0.2376, 0.4993, 0.431], ["C", "2a", 0.2258, 0.1866, 0.1619], ["C", "2a", 0.3317, 0.3887, 0.6664], ["C", "2a", 0.3338, 0.1727, 0.0757], ["C", "2a", 0.4136, 0.4161, 0.4851], ["C", "2a", 0.4638, 0.3602, 0.6021], ["C", "2a", 0.4229, 0.1629, 0.0036], ["H", "2a", 0.0309, 0.0932, 0.544], ["H", "2a", -0.0311, 0.1156, 0.0349], ["H", "2a", 0.0456, 0.8779, 0.7462], ["H", "2a", 0.0529, 0.8641, 0.3016], ["H", "2a", 0.0825, 0.9357, 0.1179], ["H", "2a", 0.1119, 0.0857, 0.3678], ["H", "2a", 0.2196, 0.5065, 0.8551], ["H", "2a", 0.2168, 0.8513, 0.8868], ["H", "2a", 0.2056, 0.5431, 0.3395], ["H", "2a", 0.2793, 0.7927, 0.757], ["H", "2a", 0.1897, 0.3328, 0.1725], ["H", "2a", 0.3717, 0.3426, 0.7578], ["H", "2a", 0.3105, 0.1316, 0.2473], ["H", "2a", 0.3984, 0.7941, 0.3575], ["H", "2a", 0.4895, 0.6537, 0.0562], ["N", "2a", 0.0426, 0.0761, 0.1214], ["Cl", "2a", 0.2017, 0.6748, 0.1321], ["F", "2a", 0.4593, 0.8889, 0.5786]], "relaxed_in": "r²SCAN+rVV10", "starting_structure": "a measured one from the Crystallography Open Database"}, "ground_state": {"method": "r²SCAN+rVV10", "program": "dft", "energy_above_hull_meV_per_atom": 219, "magnetic_order": "none"}, "notes_on_the_results": {"notes": ["Every transition is moved up by 0.84 eV, which makes the least direct gap 5.28 eV, as in HSE06. The band gap in HSE06 is 5.12 eV, and without phonons nothing is absorbed between the two.", "The transition across r²SCAN+rVV10's least direct gap, at a point near k = (0.37, 0, −0.53), is weak: its Kane energy 2|p|²/m is 0.41 eV, as a mean over polarisations. The first transition at that point whose mean Kane energy is 1 eV or more lies 0.51 eV higher. But absorption is strong just above that gap, so the transition across the least direct gap doesn't describe the edge.", "The polarisations' onsets lie close together: their spread, from where one reaches 1 per μm to where all do, is 0.04 eV.", "Up to 12 eV, the mean ε₂, smoothed by 0.1 eV, has peaks of 1.7 at 5.5 eV, 4.3 at 6.0 eV, 2.5 at 6.6 eV and 2.6 at 7.7 eV.", "The remaining notes are on the crystal's structure and ground state.", "The crystal's relaxation moved far from the starting structure.", "Its volume ends 8% smaller than in the measured structure from which it began. The calculation leaves out thermal and zero-point expansion."]}, "run_times": {"this_property": ["HSE06 single point with band energies (60 atoms, 12 k-points, bands at 7 k-points): 37 s on 16 vCPUs (AMD EPYC).", "r²SCAN+rVV10 single point with independent-particle optics (60 atoms, 36 k-points, 18-point k-mesh for the optics, 225 bands, k·p interpolation between the k-points): 78 s on 16 vCPUs (Intel Xeon).", "r²SCAN+rVV10 single point with independent-particle optics (60 atoms, 36 k-points, 1 k-point for the optics, 90 empty bands): 23 s on 16 vCPUs (AMD EPYC).", "Together these used 37 vCPU-minutes."]}}